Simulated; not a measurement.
{"formula": "Tl2PdF8", "space_group": "C2/m", "property": "refractive index and optical absorption", "method": {"name": "r²SCAN by independent particles, moved to HSE06's gap, without excitons, local fields, phonons or spin–orbit coupling", "program": "dft", "known_error": "We have no test on magnets, and in our tests on 54 other crystals with direct gaps over 1.2 eV, it missed the refractive index measured below the gap by 3% on average."}, "notes": ["Spin–orbit coupling, which is left out, may change the gap and this spectrum.", "The onsets share the error of HSE06's gap. In our one test on a magnet of a 4d or 5d metal HSE06's gap was about 2 eV wider than the measured one, and in 44 magnetic insulators of 3d metals it missed by 0.7 eV on average.", "The remaining notes are on the crystal's structure and ground state.", "r²SCAN can choose the wrong magnetic order, or give one to a crystal that really has none."], "caution": "Some of these results are doubtful; see the notes after them.", "values": {"refractive_index_at_long_wavelengths": 1.85, "electronic_permittivity": 3.41, "refractive_index_at_589_nm": 2.01, "refractive_index_at_589_nm_by_polarisation": {"at 37° from c": 1.86, "along b": 1.88, "at 22° from a": 2.27}, "birefringence_at_long_wavelengths": 0.225, "birefringence_at_589_nm": 0.405, "abbe_number": null, "onset_of_direct_absorption_at_1_per_μm_eV": 2.03, "onset_above_band_gap_eV": 0.23, "onset_of_direct_absorption_at_10_per_μm_eV": 2.87, "direct_absorption_at_589_nm_per_μm": 1.2, "efficiency_of_an_ideal_solar_cell_0.5_μm_thick_by_direct_absorption_percent": 19.7}, "structure": {"cell": {"a": 9.336, "b": 6.949, "c": 5.027, "beta": 105.8}, "sites": [["Tl", "4i", 0.3248, 0, 0.5775], ["Pd", "2a", 0, 0, 0], ["F", "4i", 0.1381, 0, 0.7344], ["F", "4i", 0.4328, 0, 0.235], ["F", "8j", 0.1555, 0.1972, 0.263]], "relaxed_in": "r²SCAN", "starting_structure": "a calculated one from the Alexandria database"}, "ground_state": {"method": "r²SCAN", "program": "dft", "energy_above_hull_meV_per_atom": 30, "magnetic_order": "antiferromagnetic"}, "notes_on_the_results": {"notes": ["Every transition is moved up by 1.20 eV, which makes the least direct gap 1.80 eV, as in HSE06. That is also its band gap.", "The transition across r²SCAN's least direct gap is forbidden or nearly so: its Kane energy 2|p|²/m is under 0.01 eV. No transition at that point up to 3.0 eV higher has a mean Kane energy of 1 eV.", "Some polarisation reaches 1 per μm at 1.89 eV, and at 2.59 eV all of them do, a spread of 0.70 eV. The first polarisation lies at 34° from a and the last along b, 90° apart.", "Up to 9 eV, the mean ε₂, smoothed by 0.1 eV, has peaks of 2.9 at 3.1 eV, 1.4 at 4.6 eV and 2.6 at 7.1 eV.", "Light of 589 nm lies above the direct gap, so the index there is the real part of a complex one, which we haven't tested and which can change fast with the wavelength. The mean index rises by 0.1123 from 656 to 486 nm, for an Abbe number of 9.0, which doesn't count, since the crystal absorbs at or near those wavelengths.", "Sunlight (AM1.5G) offers 19.5 mA/cm² above the band gap of 1.80 eV, of which a film 500 nm thick on a mirror, with no reflection at its front, absorbs 14.3. With only the radiative loss of a perfect absorber with that gap, a film's efficiency would be 19.7%. That is as uncertain as the absorption near the edge.", "The shift exceeds the gap that it corrects, so the strength of the absorption near the edge is uncertain. Where that absorption is strong, the index is uncertain too, even at long wavelengths. In a magnet one shift for all transitions is crude, and those within an ion's own shell, which colour many such crystals, are missing. With Tl, spin–orbit coupling could lower the edge by anything from almost nothing to about 1.2 eV, and no value from this spectrum is corrected for that. If p, d or f levels of Tl form a band edge, spin–orbit coupling mixes them, which can brighten a weak or forbidden transition, though not one that parity forbids, and can shrink the spread between polarisations.", "The remaining notes are on the crystal's structure and ground state.", "Without a U, the gap in r²SCAN of a compound with moments on an open d shell can be several times too narrow."]}, "run_times": {"this_property": ["HSE06 single point with band energies (22 atoms, 30 k-points, bands at 7 k-points, spin-polarised): 47 s on 16 vCPUs (AMD EPYC).", "r²SCAN single point with independent-particle optics (22 atoms, 140 k-points, 177 bands, k·p interpolation between the k-points, spin-polarised): 2.0 min on 16 vCPUs (Intel Xeon).", "r²SCAN single point with independent-particle optics (22 atoms, 140 k-points, 1 k-point for the optics, 39 empty bands, spin-polarised): 36 s on 16 vCPUs (Intel Xeon).", "Together these used 54 vCPU-minutes."]}}